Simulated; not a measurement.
{"formula": "Sc2Co3Pt", "space_group": "R-3m", "property": "plasma frequency and Fermi velocity", "method": {"name": "r²SCAN", "program": "The DFT code and BoltzTraP2 26.3.1", "known_error": "In our tests on 28 metals, its plasma frequencies missed the measured ones by 13% in the median and were mostly too high, most of all in the magnets Fe and FeSn, at 1.7 and 2.6 times the measured."}, "notes": ["BoltzTraP2 interpolated the bands from 288 irreducible k-points. The sums over the Fermi surface are at 300 K, without spin–orbit coupling. The plasma frequency is Drude's, unscreened. All electrons are taken to have one mean free path λ, which isn't calculated. Correlations that make electrons heavier are left out.", "These are the figures of the magnetic order that is given, and can change much with that order.", "The remaining notes are on the crystal's structure and ground state.", "r²SCAN puts the magnetic metals Cr, Fe and Co too low in energy beside many of their compounds, so one that has been made can seem unstable, most of all where that element is among its competing phases.", "r²SCAN can give a metal moments that are too large, or that the real one lacks, and can choose the wrong order."], "structure": {"cell": {"a": 4.805, "c": 13.248}, "sites": [["Sc", "6c", 0, 0, 0.3855], ["Co", "9d", 0.5, 0, 0.5], ["Pt", "3a", 0, 0, 0]], "relaxed_in": "r²SCAN", "starting_structure": "a calculated one from the Alexandria database"}, "values": {"plasma_frequency_eV": 3.23, "rms_fermi_velocity_1e5_m_per_s": 3.6, "resistivity_times_mean_free_path_1e-16_ohm_m2": 19.5, "lowest_plasma_frequency_eV": 2.92, "highest_plasma_frequency_eV": 3.38, "resistivity_times_mean_free_path_along_best_axis_1e-16_ohm_m2": 18.4, "resistivity_times_mean_free_path_along_worst_axis_1e-16_ohm_m2": 22.0, "spin_polarisation_of_current_percent": 41}, "ground_state": {"method": "r²SCAN", "program": "dft", "energy_above_hull_meV_per_atom": 8, "magnetic_order": "ferromagnetic"}, "notes_on_the_results": {"notes": ["The plasma frequency is 3.38 eV in the ab plane and 2.92 along c, with a root mean square of 3.23.", "The resistivity times λ is 18.4 × 10⁻¹⁶ Ω m² in the ab plane and 22.0 along c, with a harmonic mean of 19.5.", "The mean plasma frequency is 2.71 eV for the majority spin and 1.76 eV for the minority spin, which add in squares. In these sums the two spins have 0.16 and 0.29 states per eV and atom, with root-mean-square velocities of 5.04 and 2.45 × 10⁵ m/s. With one relaxation time, the current's spin polarisation is 41%, in favour of the majority spin."]}, "run_times": {"this_property": ["r²SCAN single point with band energies, 3 runs (6 atoms, 1,200 k-points, spin-polarised): from 12 s (bands at 111 k-points) to 19 s (bands at 320 k-points) on 16 vCPUs (AMD EPYC), summing to 45 s.", "BoltzTraP2, band interpolation and Boltzmann transport, 2 runs (6 atoms): 10 s (10 bands, 111 irreducible k-points) and 10 s (11 bands, 288 irreducible k-points) on 4 vCPUs (AMD EPYC).", "Together these used 13 vCPU-minutes."]}}